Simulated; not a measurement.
{"formula": "Co3InGe2", "space_group": "P6/mmm", "property": "orbital make-up of the electronic states", "method": {"name": "r²SCAN, with Löwdin's projections of the states", "program": "our DFT code", "known_error": "In our tests on 61 crystals, our DFT code and VASP agreed within 0.05 eV on a centre and 1 point on a share nine times in ten, but another choice of orbitals often changes a share by 10 to 60% of itself, and typically moves a centre by 0.1 eV, or by 0.3 for an early metal's d and 0.7 for a metal's p."}, "notes": ["Our DFT code projects the states on free atoms' orbitals, made orthogonal by Löwdin's method, and our own script averages over energy, so counts and shares are approximate.", "A shell's centre is the mean energy of the middle 80% of its filled states, over all its element's atoms, and its marks are the means around their 10% and 90% points. Its count includes its share of the bonds, so a formally empty shell has one too.", "Energies are from the Fermi level, and states are counted down to −12 eV, or −17 for In 5s, In 5p, Ge 4s and Ge 4p. A shell may have gaps between its marks, so its centre is a mean and needn't be a level. Weight in a distant band can pull a mark far out, and the centre too.", "Densities of states are of both spins, and are converged to about 5%, except beside narrow peaks and in dips. Those at the Fermi level are averaged over about 0.1 eV, so beside a steep edge they take in its tail.", "The rest of the states lies in shells that aren't named, such as most elements' outer s, or in no orbital, as between the atoms. Most metals' empty p shells aren't projected on, so their neighbours' counts and shares take in part of that weight.", "These states are calculated without spin–orbit coupling, which would split In 5p.", "The remaining notes are on the crystal's structure and ground state.", "r²SCAN puts the magnetic metals Cr, Fe and Co too low in energy beside many of their compounds, so one that has been made can seem unstable, most of all where that element is among its competing phases.", "A non-collinear magnetic order, of which none was calculated, may be lower.", "r²SCAN can give a metal moments that are too large, or that the real one lacks, and can choose the wrong order."], "caution": "The crystal's structure or ground state is in some doubt; see the notes after the results.", "values": {"filled_shells": {"Co 3d": {"electrons_per_atom": 7.9, "centre_eV": -2.08, "lower_mark_eV": -4.1, "upper_mark_eV": -0.7}, "In 5s": {"electrons_per_atom": 1.3, "centre_eV": -5.87, "lower_mark_eV": -7.7, "upper_mark_eV": -2.7}, "In 5p": {"electrons_per_atom": 2.0, "centre_eV": -3.46, "lower_mark_eV": -9.2, "upper_mark_eV": -1.1}, "Ge 4s": {"electrons_per_atom": 1.5, "centre_eV": -9.2, "lower_mark_eV": -11.4, "upper_mark_eV": -4.8}, "Ge 4p": {"electrons_per_atom": 2.9, "centre_eV": -4.06, "lower_mark_eV": -7.8, "upper_mark_eV": -1.5}}, "states_at_the_fermi_level_per_eV_per_atom": 0.33, "mean_states_per_eV_per_atom_in_ranges_from_the_fermi_level": {"−1.5 to 0 eV": 1.11, "−0.3 to 0 eV": 0.35, "0 to 0.3 eV": 0.37, "0 to 1.5 eV": 0.53}, "shares_at_the_fermi_level_percent": {"Co 3d": 69, "Ge 4p": 19, "In 5p": 5, "In 5s": 2, "Ge 4s": 1, "the rest": 4}, "states_at_the_fermi_level_per_eV_per_atom_of_its_element": {"Co 3d": 0.45, "In 5s": 0.039, "In 5p": 0.093, "Ge 4s": 0.013, "Ge 4p": 0.19}}, "structure": {"cell": {"a": 5.175, "c": 3.793}, "sites": [["Co", "3f", 0.5, 0, 0], ["In", "1a", 0, 0, 0], ["Ge", "2d", "1/3", "2/3", 0.5]], "relaxed_in": "r²SCAN", "starting_structure": "a calculated one, made by putting other elements into a structure from the Materials Project or the Crystallography Open Database and relaxing it with the learned potential PET-OMat"}, "ground_state": {"method": "r²SCAN", "program": "our DFT code", "energy_above_hull_meV_per_atom": 12, "magnetic_order": "antiferromagnetic"}, "notes_on_the_results": {"notes": ["Within 1.5 eV of the Fermi level the density of states, per eV and atom and averaged over about 0.1 eV, is highest (2.17) at −0.95 eV. It stays above half of that from −1.53 to −0.73 eV, which reaches beyond those 1.5 eV. Within 1.5 eV of the Fermi level it is lowest (0.32) at +0.05 eV.", "The remaining notes are on the crystal's structure and ground state.", "In its magnetic order, a distortion strains the crystal by up to 1.0% and shifts atoms by up to 0.02 Å, which is averaged out in the structure that is given."]}, "run_times": {"this_property": ["Our DFT code, r²SCAN single point with density of states, 2 runs (12 atoms, 320 k-points, 2,025-point k-mesh for the density of states, spin-polarised): 49 to 93 s each on 16 vCPUs (AMD EPYC)."]}}